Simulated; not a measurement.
{"formula": "YPd", "space_group": "Cmcm", "property": "surface energy and work function", "of": {"face": "(0 1 0)", "termination": "Y, with Pd at 0.54 Å beneath it as cut"}, "method": {"name": "r²SCAN on a slab", "program": "dft", "known_error": "In our r²SCAN tests, work functions were 0.2 eV too low on average and up to 0.7 (37 faces of 16 crystals), and five elements' mean surface energies within 21% of measurement; compounds' are untested."}, "notes": ["The surface stress is rough: in our test on one face of a metal, it went from 0.8 to 1.9 N/m with the mesh and the thickness.", "The cut breaks 11.8 Y–Pd (2.91 Å) bonds per nm², for the two new faces together.", "The slab is bare and stoichiometric. A learned potential (PET-OMat) chose its cut and starting positions, from which r²SCAN relaxed it. A reconstruction may have been missed, and no other thickness was tried."], "values": {"surface_energy_J_per_m2": 1.04, "work_function_eV": 3.0, "tensile_surface_stress_averaged_over_directions_N_per_m": 1.2, "outer_atoms_move_out_from_slab_middle_A": {"Y": -0.09}}, "structure": {"cell": {"a": 3.726, "b": 10.484, "c": 4.568}, "sites": [["Y", "4c", 0, 0.1371, 0.25], ["Pd", "4c", 0, 0.4146, 0.25]], "relaxed_in": "r²SCAN", "starting_structure": "a calculated one from the Materials Project", "slab": {"atoms": 12, "thickness_A": 15.7, "surface_cell": {"a": 3.73, "b": 4.57, "gamma": 90.0}}}, "ground_state": {"method": "r²SCAN", "program": "dft", "energy_above_hull_meV_per_atom": 0, "magnetic_order": "none"}, "run_times": {"this_property": ["The learned potential PET-OMat, first guess at the structure, which DFT may not use (4 atoms): 8 s on 4 vCPUs (Intel Xeon).", "The learned potential PET-OMat, screening and relaxations of candidate slabs, 3 runs (at most 112 atoms): from 20 s (1 face) to 63 s (13 faces) on 16 vCPUs (Intel Xeon), summing to 1.8 min.", "r²SCAN relaxation in a fixed cell, 4 runs (cell with vacuum): from 15 s (12 atoms, 80 k-points, 4 steps) to 30 s (20 atoms, 56 k-points, 5 steps) on 16 vCPUs (AMD EPYC), summing to 90 s.", "r²SCAN single point, 4 runs (cell with vacuum): from 19 s (12 atoms, 180 k-points) to 35 s (20 atoms, 120 k-points) on 16 vCPUs (AMD EPYC), summing to 1.8 min.", "r²SCAN single point, 3 runs (4 atoms): from 26 s (15×15×15 k-mesh) to 37 s (2,340 k-points) on 4 vCPUs (AMD EPYC), summing to 96 s.", "Together these used 88 vCPU-minutes.", "These runs were for 4 cuts of its faces together."]}}